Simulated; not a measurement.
{"formula": "Sr2HfSnO6", "space_group": "P2_1/c", "property": "large polarons", "method": {"name": "r²SCAN, by Fröhlich's model and Feynman's solution of it, from the band masses, the Born charges and the vibrations at Γ", "program": "dft", "known_error": "In our tests on six simple semiconductors and halides, the electrons' coupling lay within 20% of the value that follows from measurements in five (listed by Devreese, arXiv:cond-mat/0004497) and was half of it in CuCl (whose measured phonon we took from memory), and holes, edges of d or f bands and compounds of Pb, Bi or Po weren't tested."}, "notes": ["Spin–orbit coupling is left out. Where an edge is made of the levels of Hf or Sn, other than s levels, it can change that carrier's mass severalfold, and the other values change with the mass.", "Masses are in electron masses, at the polar phonons' energy from each band edge, and α is the Fröhlich coupling. The model leaves out short-range forces, which can trap a carrier whatever its α.", "Here k is in the reciprocal vectors of the cell that is given.", "The remaining notes are on the crystal's structure and ground state.", "The gap in r²SCAN is typically 20 to 30% too narrow, by our tests."], "caution": "Some of these results are doubtful; see the notes after them.", "values": {"electron_frohlich_coupling": 1.92, "electron_polaron_binding_meV": 128, "electron_polaron_mass_m_e": 0.58, "hole_frohlich_coupling": null, "hole_polaron_binding_meV": null, "hole_polaron_mass_m_e": null, "mean_longitudinal_polar_phonon_meV": 65}, "structure": {"cell": {"a": 5.745, "b": 5.762, "c": 9.949, "beta": 125.24}, "sites": [["Sr", "4e", 0.2556, 0.0246, 0.7504], ["Hf", "2a", 0, 0, 0], ["Sn", "2d", 0.5, 0, 0.5], ["O", "4e", 0.1854, 0.0128, 0.2508], ["O", "4e", 0.2549, 0.7189, 0.0346], ["O", "4e", 0.3156, 0.2202, 0.0341]], "relaxed_in": "r²SCAN", "starting_structure": "a calculated one from the Alexandria database"}, "ground_state": {"method": "r²SCAN", "program": "dft", "energy_above_hull_meV_per_atom": 0, "magnetic_order": "none"}, "notes_on_the_results": {"notes": ["ε∞ is 3.93 and ε₀ is 20.2, and 1/ε∞ − 1/ε₀, as a mean over directions, is 0.205. The longitudinal polar modes that screen most lie between 51 and 90 meV.", "Electrons, at Γ: the conductivity mass is 0.40, and α uses ⟨√m⟩² = 0.40. Summed over the polar modes, α is 1.92, and with a mean phonon of 65 meV the length √(ħ/2mω) is 12.0 Å. The polaron is bound by 128 meV, and its mass is 0.58.", "Holes, at a point near k = (0.37, 0.34, −0.38): the conductivity mass is 2.8, and α uses ⟨√m⟩² = 3.8. Summed over the polar modes, α is 5.89, and with a mean phonon of 65 meV the length √(ħ/2mω) is 3.9 Å. The polaron is bound by 428 meV, and its mass is 35. With the band's anisotropy, the coupling is taken to add to the polaron's mass as α = 6.82 would in a round band. By direction and band, the masses run from about 1.9 to 11 or more, so one mass stands for them only roughly. The polaron's binding and mass are unsure, since so strongly coupled a carrier may well trap itself and hop, which a large polaron's model doesn't describe. None of these numbers for the holes counts as a value, since in r²SCAN another valley at a point near k = (0.03, 0, −0.49), or a flat stretch of the band, lies within 0.05 eV of their edge, and the model leaves that out.", "The remaining notes are on the crystal's structure and ground state.", "Learned potentials relaxed some other structures of this formula and put them higher, and DFT didn't calculate them, so one may still be lower."]}, "run_times": {"this_property": ["r²SCAN DFPT Γ-point phonons, permittivity and Born charges with their ground state (20 atoms, 36 k-points, further k-points of its own for the field's response): 2.3 min on 16 vCPUs (Intel Xeon).", "r²SCAN single point with band energies, 2 runs (20 atoms, 36 k-points): 12 s (bands at 105 k-points) and 30 s (bands at 392 k-points) on 16 vCPUs (Intel Xeon).", "r²SCAN single point with band energies, 3 runs (20 atoms, 36 k-points): from 11 s (bands at 10 k-points) to 20 s (bands at 25 k-points) on 4 vCPUs, summing to 46 s.", "Together these used 51 vCPU-minutes."]}}